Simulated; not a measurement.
{"material": "amorphous SiO₂/largely crystalline HfO₂ with an oxide layer of Ta, at 3.6×10¹⁴ cations/cm²", "family": "thinner and thicker dipole layers between amorphous silica and largely crystalline hafnia", "design": {"dopant": "Ta", "codopant": null, "share": 50, "cations": 4}, "added_cations_1e14_per_cm2": {"Ta": 3.63}, "method": "Learned potentials made this structure. NEP89 quenched the two films, and PET-MAD relaxed them, and then, with every mass set to 25 u, melted the middle of the stack at 5000 K, held it at 3200 K for 4.5 ps, cooled it to 1400 K in 9 ps and then to 100 K, and relaxed it. r²SCAN at 500 eV (PAW, Γ point, dipole correction) then relaxed it for up to 12 steps, towards 0.12 eV/Å. Atoms tagged 0 stayed where the potentials put them, and those tagged 2 moved as one body. The undoped stacks' and crystalline oxides' values were calculated beforehand in the DFT code, with the same PAW files. A threshold shift is the vacuum step of a blank, which is the same stack with a layer of HfO₂, less this stack's. The blank's layer has as many cations as this one. What HSE06 adds to the blank is taken from a blank with eight. No cell was tested for whether bonds still join the silica to the hafnia.", "check_against_measurements": "At this dose the method failed its check. With La, Al and Y, mean shifts from the blank were 0.165 V off, where predicting no shift gives 0.166, though the three came out in the measured order. From the stack with no layer, which wasn't the check's zero, they were 0.05 V off. The measured values were interpolated or scaled from other doses, and the other elements and quantities are unchecked at this one. Measured with Ta alone, in other stacks: about +0.1 V from a cap of unknown dose (Sato et al., VLSI Symposium 2008).", "limits": "There is no silicon channel, gate metal or fixed charge, and the layer was put at the interface by hand. The potentials have no explicit long-range electrostatics. PET-MAD's energies favour large dipoles more than r²SCAN's do, so it probably exaggerates differences between layers. The slab's free faces can set its gap. The melt's height is fixed by an assumed volume for each oxide, which the added thickness mostly repeats.", "note": "This is one small glass. Its step scatters from glass to glass by 0.6 to 1.2 V, depending on the layer, so only the mean of many is a prediction. A state's shares are as the DFT code divides it among the atoms, and another division would give other shares.", "zero_of_the_shifts": "The blank only adds HfO₂ to HfO₂, which should shift nothing, yet its vacuum step lies 0.21 ± 0.05 V from that of the stack with no layer, for an unknown cause. So the zero of these shifts is unsure by about that much, and those from the blank were mostly more negative than the measured ones.", "threshold_shift_of_all_cells_V": {"mean": -0.264, "standard_error": 0.068, "cells": 128, "mean_from_the_stack_with_no_layer": -0.051}, "r2SCAN": {"vacuum_step_hafnia_less_silica_eV": -1.192, "slab_gap_eV": 3.665, "highest_filled_state_shares": {"O": 0.95, "Si": 0.01, "Hf": 0.04, "Ta": 0.0}, "lowest_empty_state_shares": {"O": 0.34, "Si": 0.0, "Hf": 0.08, "Ta": 0.58}, "threshold_shift_V": 0.499, "largest_force_left_eV_per_angstrom": 0.285, "dopants": {"Ta": {"effective_coordination_number": 4.68, "oxygen_bond_angstrom": 1.938, "share_of_its_oxygens_on_Si": 0.16, "share_of_its_oxygens_on_Hf": 0.84}}, "Si_O_Si_bridges": 43, "oxygens_on_one_Si": 10, "O_O_bonds": 0}, "structure_from_the_learned_potentials": {"cell_angstrom": [10.5, 10.5, 28.0], "elements": "O Si O O Si O O O O O O O Si Si O O Si Si O O Si O O O O O O Si Si O Si Si O Si Si Si O Si O O O Si Si O O O O O Si Si O O Si Si O O O O O O Si O O O O Si O O O O Si O O O O Hf O O Hf O O O O O O O Hf O O O O O O Hf O O O O Hf O O O Hf Hf O O Hf Hf O O O O O O O O Hf O Hf O Hf Hf O Hf O Hf O Hf O Hf Hf O Hf O O Hf O Hf Hf O O Hf O Hf O O O O O Ta Ta O O O Ta Ta O O", "tags": "11101010001001110000010010011111101100010101111100010010000101001011001012222211221111222121212211221211112221111112122212222121211121212221121111111111111111", "positions_angstrom": [[2.406, 2.997, 9.954], [1.162, 6.78, 11.092], [2.709, 2.459, 14.004], [10.174, 3.996, 5.223], [7.112, 1.333, 11.574], [6.128, 1.006, 5.701], [4.865, 1.957, 9.436], [4.032, 7.667, 8.324], [0.287, 7.834, 7.539], [8.171, 8.088, 7.888], [6.026, 0.138, 11.793], [9.475, 1.37, 5.614], [5.433, 10.312, 6.595], [3.909, 3.312, 9.357], [9.526, 8.793, 9.921], [10.074, 6.534, 10.742], [9.619, 8.668, 8.289], [2.504, 10.096, 6.857], [2.319, 4.42, 5.601], [2.261, 8.677, 6.055], [0.765, 8.012, 5.994], [7.418, 7.135, 10.035], [1.303, 0.606, 6.484], [10.314, 9.224, 5.384], [8.228, 7.7, 12.269], [5.412, 8.695, 6.278], [7.575, 3.194, 5.525], [0.752, 7.91, 14.036], [4.911, 9.442, 11.921], [4.601, 4.338, 10.474], [6.774, 6.938, 12.529], [1.151, 2.848, 13.744], [10.39, 3.974, 9.744], [4.936, 7.294, 7.02], [5.605, 4.159, 11.732], [1.206, 3.798, 10.718], [6.409, 2.52, 7.827], [6.594, 1.3, 8.888], [6.242, 6.45, 7.467], [0.85, 3.052, 12.141], [8.523, 5.543, 8.447], [8.837, 7.575, 10.767], [10.264, 0.127, 6.268], [7.662, 1.118, 10.018], [1.771, 5.289, 11.093], [3.932, 9.773, 13.146], [6.575, 5.481, 11.81], [5.618, 8.0, 12.242], [9.132, 2.937, 5.931], [0.816, 5.0, 5.855], [6.099, 10.469, 8.078], [1.993, 7.719, 10.054], [6.217, 2.586, 6.202], [9.75, 4.507, 8.321], [1.177, 7.493, 12.532], [9.269, 3.171, 7.536], [0.504, 5.069, 7.453], [4.152, 6.164, 6.144], [0.719, 6.55, 5.291], [4.12, 9.241, 10.51], [3.755, 4.588, 6.374], [5.1, 4.071, 13.288], [2.544, 9.824, 8.449], [3.454, 4.271, 7.938], [8.551, 3.992, 14.075], [7.463, 6.754, 8.46], [6.48, 2.82, 11.538], [0.117, 1.731, 14.456], [3.888, 0.28, 6.454], [4.923, 3.544, 5.876], [3.172, 8.607, 9.36], [9.679, 10.195, 7.731], [9.17, 0.77, 19.142], [2.714, 2.545, 20.757], [10.488, 2.537, 20.952], [4.118, 7.786, 21.247], [2.746, 0.788, 22.708], [7.998, 0.789, 22.708], [8.735, 8.782, 15.292], [8.885, 4.235, 19.018], [10.482, 6.033, 20.956], [7.992, 4.288, 22.723], [1.156, 2.296, 17.338], [7.674, 7.998, 16.955], [3.92, 2.727, 17.042], [10.034, 6.875, 14.602], [9.365, 4.284, 21.247], [2.742, 4.285, 22.718], [0.308, 0.782, 22.767], [9.081, 7.828, 19.151], [2.706, 6.031, 20.76], [10.352, 9.245, 14.176], [7.956, 6.031, 20.762], [8.438, 6.108, 18.32], [7.965, 2.547, 20.762], [10.489, 9.532, 20.948], [7.795, 10.345, 14.761], [3.783, 0.857, 19.074], [1.456, 2.536, 22.339], [7.995, 7.784, 22.713], [9.623, 9.846, 16.773], [5.554, 7.791, 22.777], [3.55, 9.383, 15.05], [4.41, 2.631, 14.951], [7.687, 4.931, 16.295], [6.911, 6.481, 14.099], [4.118, 4.288, 21.247], [6.707, 2.539, 22.344], [5.235, 9.536, 20.955], [1.587, 4.57, 18.604], [8.347, 1.348, 12.558], [3.98, 4.322, 19.168], [3.971, 7.748, 19.192], [3.723, 9.446, 17.287], [0.881, 4.209, 14.604], [0.304, 7.785, 22.772], [5.38, 7.81, 17.436], [5.558, 0.788, 22.77], [9.37, 7.782, 21.244], [5.551, 4.288, 22.776], [8.142, 9.564, 18.449], [4.124, 0.789, 21.243], [2.743, 7.784, 22.714], [6.702, 6.037, 22.347], [5.239, 2.54, 20.954], [8.29, 2.382, 18.317], [5.232, 6.039, 20.961], [5.298, 0.776, 17.562], [2.713, 9.535, 20.759], [9.826, 5.067, 15.411], [8.4, 1.719, 14.498], [5.135, 4.477, 15.686], [1.455, 9.532, 22.339], [4.748, 0.728, 15.621], [7.965, 9.535, 20.76], [2.591, 2.75, 18.592], [0.301, 4.283, 22.773], [9.375, 0.784, 21.242], [6.705, 9.536, 22.341], [1.207, 10.453, 18.186], [1.939, 0.151, 15.62], [1.451, 6.032, 22.343], [6.33, 6.108, 18.226], [5.323, 4.472, 17.668], [10.005, 5.885, 17.153], [7.284, 0.717, 17.453], [5.075, 8.203, 15.567], [6.557, 2.559, 14.754], [3.811, 6.109, 17.301], [0.464, 0.835, 16.403], [2.53, 9.365, 18.738], [6.274, 2.791, 18.17], [2.109, 7.988, 14.889], [1.54, 7.71, 18.514], [6.814, 4.607, 14.635], [2.585, 6.126, 18.711], [9.193, 2.206, 16.478], [6.048, 9.44, 18.415]]}, "structure_after_r2SCAN": {"cell_angstrom": [10.5, 10.5, 28.0], "elements": "O Si O O Si O O O O O O O Si Si O O Si Si O O Si O O O O O O Si Si O Si Si O Si Si Si O Si O O O Si Si O O O O O Si Si O O Si Si O O O O O O Si O O O O Si O O O O Si O O O O Hf O O Hf O O O O O O O Hf O O O O O O Hf O O O O Hf O O O Hf Hf O O Hf Hf O O O O O O O O Hf O Hf O Hf Hf O Hf O Hf O Hf O Hf Hf O Hf O O Hf O Hf Hf O O Hf O Hf O O O O O Ta Ta O O O Ta Ta O O", "tags": "11101010001001110000010010011111101100010101111100010010000101001011001012222211221111222121212211221211112221111112122212222121211121212221121111111111111111", "positions_angstrom": [[2.454, 3.048, 10.002], [1.191, 6.788, 11.09], [2.488, 2.395, 13.887], [10.174, 3.996, 5.223], [7.076, 1.53, 11.58], [6.128, 1.006, 5.701], [4.872, 2.008, 9.454], [4.032, 7.667, 8.324], [0.287, 7.834, 7.539], [8.171, 8.088, 7.888], [5.882, 0.424, 11.763], [9.475, 1.37, 5.614], [5.433, 10.312, 6.595], [3.921, 3.359, 9.328], [9.522, 8.796, 9.91], [10.091, 6.548, 10.76], [9.619, 8.668, 8.289], [2.504, 10.096, 6.857], [2.319, 4.42, 5.601], [2.261, 8.677, 6.055], [0.765, 8.012, 5.994], [7.43, 7.069, 10.062], [1.303, 0.606, 6.484], [10.314, 9.224, 5.384], [8.259, 7.834, 12.24], [5.412, 8.695, 6.278], [7.575, 3.194, 5.525], [0.717, 7.829, 14.0], [4.872, 9.64, 11.846], [4.687, 4.513, 10.28], [6.787, 7.203, 12.63], [0.948, 2.83, 13.654], [10.396, 3.988, 9.723], [4.936, 7.294, 7.02], [5.568, 4.254, 11.593], [1.193, 3.811, 10.705], [6.409, 2.52, 7.827], [6.594, 1.3, 8.888], [6.242, 6.45, 7.467], [0.699, 3.032, 12.055], [8.523, 5.543, 8.447], [8.855, 7.578, 10.757], [10.264, 0.127, 6.268], [7.646, 1.168, 10.051], [1.768, 5.285, 11.113], [3.789, 9.898, 12.985], [6.396, 5.628, 12.184], [5.679, 8.259, 12.231], [9.132, 2.937, 5.931], [0.816, 5.0, 5.855], [6.099, 10.469, 8.078], [2.018, 7.707, 10.031], [6.217, 2.586, 6.202], [9.75, 4.507, 8.321], [1.262, 7.532, 12.497], [9.269, 3.171, 7.536], [0.504, 5.069, 7.453], [4.152, 6.164, 6.144], [0.719, 6.55, 5.291], [4.168, 9.302, 10.425], [3.755, 4.588, 6.374], [4.852, 3.903, 12.982], [2.544, 9.824, 8.449], [3.454, 4.271, 7.938], [8.391, 4.252, 13.926], [7.463, 6.754, 8.46], [6.627, 3.08, 11.362], [-0.105, 1.736, 14.398], [3.888, 0.28, 6.454], [4.923, 3.544, 5.876], [3.178, 8.614, 9.348], [9.679, 10.195, 7.731], [9.024, 1.156, 18.852], [2.672, 2.897, 20.516], [10.446, 2.889, 20.711], [4.076, 8.139, 21.006], [2.704, 1.14, 22.467], [7.956, 1.141, 22.468], [8.561, 8.604, 14.984], [8.815, 4.592, 18.848], [10.44, 6.385, 20.716], [7.95, 4.64, 22.482], [1.156, 2.426, 17.165], [7.574, 8.248, 16.833], [3.898, 2.979, 16.784], [10.07, 6.723, 14.438], [9.323, 4.636, 21.007], [2.7, 4.637, 22.477], [0.265, 1.134, 22.526], [9.051, 8.246, 18.917], [2.663, 6.383, 20.519], [10.266, 9.143, 14.1], [7.913, 6.383, 20.521], [8.296, 6.512, 18.226], [7.923, 2.899, 20.521], [10.446, 9.884, 20.708], [7.579, 10.146, 14.504], [3.716, 1.167, 18.816], [1.414, 2.888, 22.099], [7.953, 8.136, 22.472], [9.445, 10.188, 16.422], [5.511, 8.143, 22.536], [3.464, 9.483, 14.879], [4.222, 2.794, 14.673], [7.228, 4.993, 16.16], [7.068, 6.872, 14.203], [4.076, 4.64, 21.006], [6.665, 2.891, 22.104], [5.192, 9.888, 20.715], [1.57, 4.868, 18.232], [8.143, 1.534, 12.74], [3.981, 4.662, 18.896], [3.986, 8.081, 18.965], [3.707, 9.726, 17.066], [0.76, 4.186, 14.518], [0.261, 8.137, 22.531], [5.375, 8.145, 17.262], [5.516, 1.14, 22.529], [9.328, 8.134, 21.004], [5.509, 4.64, 22.535], [8.128, 9.937, 18.118], [4.082, 1.142, 21.003], [2.701, 8.136, 22.474], [6.66, 6.389, 22.107], [5.197, 2.892, 20.714], [8.165, 2.818, 18.115], [5.189, 6.391, 20.72], [5.266, 1.142, 17.252], [2.67, 9.887, 20.518], [9.668, 4.909, 15.383], [8.088, 1.584, 14.749], [4.861, 4.743, 15.28], [1.412, 9.884, 22.099], [4.642, 0.922, 15.362], [7.922, 9.887, 20.519], [2.591, 3.051, 18.344], [0.258, 4.635, 22.533], [9.333, 1.136, 21.001], [6.663, 9.888, 22.101], [1.067, 10.579, 18.013], [1.873, 0.224, 15.459], [1.409, 6.384, 22.103], [6.233, 6.409, 18.064], [5.308, 4.786, 17.251], [9.65, 6.167, 16.901], [7.287, 1.13, 16.831], [5.027, 8.38, 15.383], [6.428, 2.768, 14.666], [3.837, 6.428, 17.04], [0.451, 0.95, 16.229], [2.518, 9.638, 18.514], [6.149, 3.045, 17.98], [2.07, 8.043, 14.859], [1.563, 7.962, 18.314], [6.646, 4.776, 14.361], [2.611, 6.377, 18.445], [9.122, 2.92, 16.31], [6.068, 9.907, 18.143]]}, "run_times": ["melt and quench of 2 cells with the learned potential PET-MAD, 64 runs (158 atoms): 1,997 to 5,531 s each on 4 vCPUs (AMD EPYC, Intel Xeon).", "r²SCAN relaxation, 128 runs (158 atoms): 118 to 1,079 s each on 16 vCPUs (AMD EPYC, Intel Xeon).", "HSE06 single point, 4 runs (158 atoms): 459 to 984 s each on 16 vCPUs (AMD EPYC, Intel Xeon)."]}